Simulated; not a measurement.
{"formula": "Ca5Ag2Sn5", "space_group": "C2/m", "property": "Mössbauer parameters", "of": {"nucleus": "119Sn"}, "method": {"name": "r²SCAN", "program": "dft", "known_error": "In our tests its isomer shifts missed 27 measured ones by 0.12 mm/s on average, and its splittings were typically a quarter off, and too large for tin(II)."}, "notes": ["The parameters are for atoms at rest. Velocities are for the γ ray of 23.87 keV. The splitting has the sign of eQVzz, for the excited level's tabulated quadrupole moment Q of −132 mb (Stone, IAEA, INDC(NDS)-0833, 2021). A site's number counts its element's sites in the structure's order.", "The isomer shift is against CaSnO₃ or SnO₂, from the density at the nucleus by a straight line that is fitted to the measured shifts of 27 sites. How well it ranks similar crystals hasn't been tested.", "Spin–orbit coupling is left out, which can move the gradients at and beside Sn. In our tests it moved some heavy elements' by next to nothing, and Bi's in Bi₂Se₃ by over half.", "The remaining notes are on the crystal's structure and ground state.", "The crystal's structure is within 0.1 Å of space group Immm."], "caution": "The crystal's structure or ground state is in some doubt; see the notes after the results.", "structure": {"cell": {"a": 16.706, "b": 4.828, "c": 10.016, "beta": 126.74}, "sites": [["Ca", "2a", 0, 0, 0], ["Ca", "4i", 0.1445, 0, 0.4521], ["Ca", "4i", 0.1456, 0, 0.8383], ["Ag", "4i", 0.3402, 0, 0.8392], ["Sn", "2d", 0, 0.5, 0.5], ["Sn", "4i", 0.2644, 0, 0.2647], ["Sn", "4i", 0.4992, 0, 0.197]], "relaxed_in": "r²SCAN", "starting_structure": "a calculated one from the Alexandria database"}, "values": {"sites": {"Sn1": {"isomer_shift_mm_per_s": 2.11, "quadrupole_splitting_mm_per_s": 1.11, "Vzz_1e21_V_per_m2": -13.3, "asymmetry": 0.13, "Vzz_axis": "along b"}, "Sn2": {"isomer_shift_mm_per_s": 1.89, "quadrupole_splitting_mm_per_s": -1.53, "Vzz_1e21_V_per_m2": 18.2, "asymmetry": 0.29, "Vzz_axis": "at 60° to its shortest bond (to Ag)"}, "Sn3": {"isomer_shift_mm_per_s": 2.06, "quadrupole_splitting_mm_per_s": 2.05, "Vzz_1e21_V_per_m2": -23.3, "asymmetry": 0.61, "Vzz_axis": "along b"}}, "mean_isomer_shift_mm_per_s": 2.01}, "ground_state": {"method": "r²SCAN", "program": "dft", "energy_above_hull_meV_per_atom": 69, "magnetic_order": "none"}, "notes_on_the_results": {"notes": ["By Löwdin's projections, Sn1's valence shell holds 1.45 s and 2.81 p electrons, of which the p orbital along the axis of Vzz holds 1.17 electrons, and the two across it 0.82 each on average; Sn2's valence shell holds 1.48 s and 3.42 p electrons, of which the p orbital along the axis of Vzz holds 0.94 electrons, and the two across it 1.24 each on average; Sn3's valence shell holds 1.48 s and 3.27 p electrons, of which the p orbital along the axis of Vzz holds 1.28 electrons, and the two across it 0.99 each on average. These counts move charge from anions to cations, so they compare only between sites with like neighbours, and to about 0.03 electron. In our tests such counts followed large changes of a gradient, but not always those of about 10%. In a few test crystals an s electron was worth about +3.6 mm/s of shift, and a p electron −0.4.", "The remaining notes are on the crystal's structure and ground state.", "The crystal's relaxation moved far from the starting structure."]}, "run_times": {"this_property": ["r²SCAN single point with electric field gradients, 2 runs (12 atoms): 15 s (288 k-points) and 25 s (640 k-points) on 16 vCPUs (AMD EPYC).", "r²SCAN single point (12 atoms, 288 k-points): 22 s on 16 vCPUs (AMD EPYC).", "Together these used 17 vCPU-minutes."]}}